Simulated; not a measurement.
{"formula": "Li5TaO5", "space_group": "C2/m", "property": "point defect", "of": {"defect": "Li vacancy", "site": ["Li", "2a", 0, 0, 0]}, "method": {"name": "r²SCAN supercell at one k-point, searched from several starting structures in PBEsol, corrected for its size, and set against HSE06's band edges", "program": "VASP 6.6.1, with our DFT code for the band edges and the permittivity, and pydefect 0.10.1 for the correction", "known_error": "This sort of defect wasn't checked systematically, but donors' levels deeper than 0.1 eV were 0.4 eV from measured ones on average, and anion vacancies' 0.6 eV, and localised holes were up to 0.8 eV too deep; formation energies were 0.5 eV off for Schottky and Frenkel pairs, nearly all in halides, and a like calculation of neutral oxygen vacancies was 0.8 eV off."}, "notes": ["Only the nearest neighbours are listed, so longer bonds may be left out. In such a compound of Ta, HSE06's gap may be too wide as well as too narrow, and the levels' depths err with it. The edges' error also passes into the formation energies of charged states, and of those with a shallow or localised carrier.", "The remaining notes are on the crystal's structure and ground state.", "In a wide-gap oxide of Ti, V, Nb, Ta, Mo or W, the gap in r²SCAN is typically 0 to 15% below the measured edge of absorption, by our tests."], "caution": "Some of these results are doubtful; see the notes after them.", "values": {"host_band_gap_eV": 5.37, "stable_charges": null, "transition_levels": [{"charges": "+2/+1", "above_valence_band_eV": null, "below_conduction_band_eV": null}, {"charges": "+1/0", "above_valence_band_eV": null, "below_conduction_band_eV": null}, {"charges": "0/-1", "above_valence_band_eV": 1.44, "below_conduction_band_eV": 3.93, "kind": "hole localised at the defect"}], "formation_energy_with_fermi_level_at_valence_band_top_eV": {"+2": 1.04, "+1": null, "0": 1.65, "-1": 3.09}, "formation_energy_with_fermi_level_in_mid_gap_eV": 0.41, "growth_for_these_energies": {"favours_the_defect": "most", "chemical_potentials_from_elements_at_0_K_eV": {"Li": -2.42}, "in_equilibrium_with": ["O₂ gas at 1000 K and 1 bar", "solid Li₂O from the Materials Project"]}, "opposite_growth": {"chemical_potentials_from_elements_at_0_K_eV": {"Li": -0.38}, "in_equilibrium_with": ["elemental Ta", "solid Li₂O from the Materials Project", "solid Li₈Ta₂O₉ (structure by analogy)"], "adds_to_formation_energy_eV": 2.04}, "unpaired_electrons": {"+2": 1, "+1": 0, "0": 1, "-1": 0}, "capture_of_a_carrier": {"charge_before": 0, "captures": "electron", "zero_phonon_line_eV": 3.93, "relaxation_energy_eV": 1.45, "mean_phonon_energy_meV": 63, "huang_rhys_factor": 23.0, "classical_barrier_to_nonradiative_capture_eV": 1.07, "emission_peak_if_radiative_eV": 2.48, "emission_width_at_300_K_eV": 0.78}}, "structure": {"cell": {"a": 9.709, "b": 3.993, "c": 5.794, "beta": 108.64}, "sites": [["Li", "2a", 0, 0, 0], ["Li", "4i", 0.2856, 0, 0.1535], ["Li", "4i", 0.3081, 0, 0.6393], ["Ta", "2c", 0, 0, 0.5], ["O", "2d", 0, 0.5, 0.5], ["O", "4i", 0.1459, 0, 0.3265], ["O", "4i", 0.1569, 0, 0.8177]], "relaxed_in": "r²SCAN", "starting_structure": "a calculated one from the Materials Project"}, "ground_state": {"method": "r²SCAN", "program": "our DFT code", "energy_above_hull_meV_per_atom": 4, "magnetic_order": "none"}, "notes_on_the_results": {"notes": ["Charges from +3 to −1 were calculated, in a supercell of 88 atoms whose images lie 9.7 Å apart. There, at one mean-value k-point, away from Γ, VASP relaxed 14 defect structures with PBEsol, and then, with r²SCAN, the best at each charge that the defect held. A relaxation stops, often at its first step in the second functional, once it is predicted to gain under 4 meV more in the first or 8 meV in the second, and that gain is counted. One that runs out of steps may have up to 50 meV left. The size correction (after Kumagai and Oba) uses a static permittivity of 12 to 33 by axis. Of three sites it is on the one that is lowest at a charge of −1, by 0.03 and 0.37 eV in PBEsol. Its other charges were started only there, and on another site its levels may differ.", "Aligned by the mean electrostatic potential, HSE06's valence-band top lies 0.76 eV below r²SCAN's, and its conduction-band bottom 0.30 eV above r²SCAN's, whose gap is 4.31 eV with the supercell's settings. These values leave out spin–orbit coupling, which narrows the ground state's gap by 0.05 eV. Unless it is said below, a deep level stays put while those edges move, so its depth changes by that edge's shift.", "The charges' crossing (+2/−1) lies 0.68 eV above the valence-band top. At the level (0/−1) the hole is localised on a single O (one with 5 Li and 1 Ta neighbours). Its energy is taken from the orbital that it empties, in the distorted cell with that orbital filled, since r²SCAN would spread it out, and moves with the valence-band top from r²SCAN to HSE06.", "At a charge of −1, its 4 nearest O (at first 1.97 to 2.11 Å away) move about 0.1 Å outwards. At a charge of +2, with one unpaired electron and 80% of the atoms' spin on two O, one O atom nearby moves 1.7 Å towards the site, and then has 1 O at 1.37 Å. At a charge of 0 the defect has the localised hole. 70% of its orbital is on one O, with 15% on another O nearby. The first O's 5 bonds to Li, of 1.93 to 2.09 Å, lengthen by between 0.02 and 0.35 Å, and its bond to Ta, of 2.03 Å, lengthens by 0.15 Å.", "At a charge of +1 it or the atoms near it can rearrange, but the best such structure that was found misses being stable by 0.39 eV where it comes nearest: its 4 nearest O (at first 1.97 to 2.11 Å away) move by up to 0.2 Å outwards and 0.7 Å inwards, and two O have formed a bond of 1.53 Å.", "These energies put the crystal 4 meV per atom above its competing phases of other formulas, which is within the functional's error, so it is taken as level with them, which narrows the chemical potentials' range or fixes them.", "At a charge of 0 the defect can capture an electron from the conduction-band bottom, which frees 3.93 eV. The atoms then move, by 2.3 amu^½ Å in mass-weighted distance, and give 1.45 eV to phonons, so the emission peaks at 2.48 eV. Of that relaxation, 0.47 eV is the correction for the cell's size, mostly for the ions' polarisation beyond it. The motion and its forces are only those within the cell. By the forces that set off that motion, the phonons' mean energy is 63 meV, and so the Huang–Rhys factor is 23. That makes the band 0.71 eV wide at half its height in the cold, and 0.78 eV at 300 K. The two states' parabolas cross 1.1 eV up, which is the classical barrier to capture without light. Any error in HSE06's gap passes into these energies. Stiff modes rule the phonons' mean energy, so the Huang–Rhys factor is a lower bound. The electron is taken from its band's edge, though by this method it first traps itself in this crystal, by 0.42 eV, which would lower the zero-phonon line by as much. In our tests in GaN, this method's emission peaks were 0.15 to 0.9 eV too low.", "The closed shell at a charge of +1 came out unstable beside a stable open one, from whose structure it wasn't started. So a lower form or spin of it may have been missed, and its energy and levels aren't settled. With the Fermi level at the valence-band top, Ta on Li's site and a distant vacancy of Ta together cost 2.1 eV less, so there this vacancy may turn into such a pair. By this method a hole also traps itself in the perfect crystal, by 0.81 eV, so no more than the rest of its depth binds it to the defect.", "These numbers aren't settled, and are only for information. The charges that came out stable are +2, 0 and −1. With the Fermi level at the valence-band top, the formation energy came out at 1.74 eV at a charge of +1. Counted from the valence-band top, the runs put the level (+2/0) at 0.31 eV.", "O₂ is taken as no richer than at 1000 K and 1 bar, and all else is at 0 K. With the Fermi level less than 2.28 eV below the conduction-band bottom its energy is below zero, so it would form until it had pushed the Fermi level back.", "The remaining notes are on the crystal's structure and ground state.", "Learned potentials relaxed some other structures of this formula and put them higher, and DFT didn't calculate them, so one may still be lower."]}, "run_times": {"this_property": ["Our DFT code, r²SCAN single point (11 atoms, 100 k-points): 6 s on 4 vCPUs (AMD EPYC).", "Our DFT code, HSE06 single point with band energies (11 atoms, 50 k-points, bands at 5 k-points): 25 s on 16 vCPUs (AMD EPYC).", "Our DFT code, r²SCAN single point with band energies (11 atoms, 240 k-points, bands at 4 k-points): 8 s on 4 vCPUs (AMD EPYC).", "Our DFT code, r²SCAN DFPT Γ-point phonons, permittivity and Born charges with their ground state (11 atoms, 100 k-points, further k-points of its own for the field's response): 19 s on 16 vCPUs (AMD EPYC).", "pydefect, finite-size charge corrections, 22 runs: 2 to 4 s each on 4 vCPUs, summing to 58 s.", "Its runs, timed or not, include those on the perfect crystal, and any on an element, but not those behind its hull of competing phases."]}}